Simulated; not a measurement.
{"formula": "NiRh2Pt6", "space_group": "C2/m", "property": "electric field gradients and quadrupole couplings", "method": {"name": "r²SCAN", "program": "our DFT code", "known_error": "These runs use our DFT code's usual PAW data, as the ground state did."}, "notes": ["The gradients are for atoms at rest. Vzz is the tensor's principal value of largest size. A coupling is the size of eQVzz/h, for the isotope's tabulated quadrupole moment Q (Stone, IAEA, INDC(NDS)-0833, 2021). A site's number counts its element's sites in the structure's order.", "Spin–orbit coupling is left out, which can move the gradients at and beside Pt. In our tests it moved some heavy elements' by next to nothing, and Bi's in Bi₂Se₃ by over half.", "The gradients are those of the magnetic state, whose order, uneven filling of the orbitals or slight distortion can give a site a gradient or an asymmetry that the structure's symmetry forbids. Where it makes a site's atoms differ, the largest is given. An NQR line leaves out the hyperfine field of that order, which would split it.", "The remaining notes are on the crystal's structure and ground state.", "The magnetic orders were compared without spin–orbit coupling, which is strong on Rh, and can change which is lowest.", "r²SCAN can give a metal moments that are too large, or that the real one lacks, and can choose the wrong order."], "caution": "Some of these results are doubtful; see the notes after them.", "structure": {"cell": {"a": 8.685, "b": 3.875, "c": 8.21, "beta": 108.22}, "sites": [["Ni", "2a", 0, 0, 0], ["Rh", "4i", 0.3351, 0, 0.4469], ["Pt", "4i", 0.0012, 0, 0.3297], ["Pt", "4i", 0.3333, 0, 0.1089], ["Pt", "4i", 0.3339, 0, 0.7778]], "relaxed_in": "r²SCAN", "starting_structure": "a calculated one from the Alexandria database"}, "values": {"sites": {"Ni": {"Vzz_1e21_V_per_m2": -3.91, "asymmetry": 0.97, "isotope": "61Ni", "quadrupole_coupling_size_MHz": 15.3, "highest_NQR_line_MHz": 8.77}, "Rh": {"Vzz_1e21_V_per_m2": -1.07, "asymmetry": 0.15}, "Pt1": {"Vzz_1e21_V_per_m2": 0.54, "asymmetry": 0.81, "Vzz_axis": "towards a neighbouring Rh"}, "Pt2": {"Vzz_1e21_V_per_m2": 0.67, "asymmetry": 0.75, "Vzz_axis": "along its bonds to Pt and Rh"}, "Pt3": {"Vzz_1e21_V_per_m2": -2.26, "asymmetry": 0.01, "Vzz_axis": "at 46° to its shortest bond (to Pt)"}}}, "ground_state": {"method": "r²SCAN", "program": "our DFT code", "energy_above_hull_meV_per_atom": 17, "magnetic_order": "ferromagnetic"}, "notes_on_the_results": {"notes": ["At Pt1, a coarser mesh of k-points changes the gradient by 7%.", "By Löwdin's projections in our DFT code, Pt1's d orbitals hold 8.91 electrons, and dxy + dx²−y² − (dxz + dyz)/2 − dz² is +0.01, with z along the axis of Vzz; Pt2's d orbitals hold 8.96 electrons, and dxy + dx²−y² − (dxz + dyz)/2 − dz² is +0.02, with z along the axis of Vzz; Pt3's d orbitals hold 8.94 electrons, and dxy + dx²−y² − (dxz + dyz)/2 − dz² is +0.05, with z along the axis of Vzz. These counts move charge from anions to cations, so they compare only between sites with like neighbours, and to about 0.03 electron. A positive imbalance makes Vzz more positive, but uneven p orbitals, which aren't counted, often outweigh it.", "The gradient at Pt1, Pt2 and Pt3 is what is left of large parts that cancel.", "The gradient at Ni is less sure than the known error says. In our repeats of gradients over 0.3 × 10²¹ V/m² that passed our other checks, our DFT code's and VASP's sizes differed by over a quarter at 17 of 48 sites of Ni, against 4% of the sites of most other elements.", "At Ni and Rh, a coarser mesh of k-points may change the gradient by up to a quarter, or by 0.04 × 10²¹ V/m² where it is small.", "We haven't compared a gradient at Pt1, Pt2 and Pt3 with measurement, so the known error doesn't cover it.", "Where the asymmetry is near 1, Vzz's sign and axis say little."]}, "run_times": {"this_property": ["Our DFT code, r²SCAN single point with electric field gradients (9 atoms, 3,456 k-points, spin-polarised): 9.2 min on 16 vCPUs (Intel Xeon).", "Our DFT code, r²SCAN single point with electric field gradients on a coarser k-mesh as a check (9 atoms, 1,512 k-points, spin-polarised): 2.8 min on 16 vCPUs (Intel Xeon).", "Our DFT code, r²SCAN single point (9 atoms, 784 k-points, spin-polarised): 1.8 min on 16 vCPUs (AMD EPYC).", "Together these used 3.7 vCPU-hours."]}}